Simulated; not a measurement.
{"formula": "Ba3MgGeN4", "space_group": "Pnna", "property": "lattice thermal conductivity", "of": {"temperature_K": 600}, "method": {"name": "the phonons' Boltzmann equation with three-phonon, four-phonon and isotope scattering, and wave-like tunnelling between branches, on forces from r²SCAN", "program": "The DFT code, phono3py 4.13 and FourPhonon 1.3, with our own scripts for the force constants", "known_error": "In our test of r²SCAN near 300 K on 7 crystals with such strongly damped phonons, it was typically a factor of 1.4 from the measured value, and mostly too low."}, "notes": ["The crystal is taken as perfectly ordered, and any mixing of its elements on one kind of site, as in a solid solution, would usually lower the conductivity, and greatly if their masses differ widely.", "The conductivity is a mean over directions, for the perfect lattice as it is at 0 K, whether or not that survives to this temperature.", "The force constants were fitted to the forces in 40 randomly displaced supercells, with Born charges found by perturbation theory with r²SCAN.", "The strongest bonds set the cubic forces' share, which says little of a loosely held atom.", "The carriers' medians are weighted by the heat that each mode carries, and that of the free path needn't be the product of the other two. These medians follow whichever modes still carry the heat, so more scattering can raise them.", "Branches are counted from the lowest at each wavevector.", "The phonons' mesh has 175 wavevectors, and a listed mode's share of the heat is that of all its equivalent wavevectors together. The modes nearest Γ also stand for the longer waves that the mesh misses, so their shares, and those of the lowest frequencies, depend on the mesh.", "Tunnelling between branches is in the conductivity, and is left out of the shares of the heat and of the medians.", "An element's sites are numbered in the order in which the structure lists them.", "Wavevectors q are in the reciprocal axes of the conventional cell.", "The remaining notes are on the crystal's structure and ground state.", "The gap in r²SCAN is typically 20 to 30% too narrow, by our tests."], "caution": "Some of these results are doubtful; see the notes after them.", "structure": {"cell": {"a": 6.217, "b": 10.576, "c": 10.141}, "sites": [["Ba", "4c", 0.25, 0, 0.0904], ["Ba", "8e", 0.1147, 0.1558, 0.41], ["Mg", "4d", 0.6618, 0.25, 0.25], ["Ge", "4c", 0.25, 0, 0.7666], ["N", "8e", 0.0282, 0.0838, 0.6661], ["N", "8e", 0.1315, 0.6352, 0.6334]], "relaxed_in": "r²SCAN", "starting_structure": "a calculated one from the Materials Project"}, "values": {"conductivity_W_per_m_K": 1.3, "conductivity_by_axis_W_per_m_K": {"a": 1.1, "b": 1.8, "c": 1.0}, "isotopically_pure_conductivity_W_per_m_K": 1.4, "conductivity_in_100_nm_grains_W_per_m_K": 1.2, "conductivity_by_axis_within_one_100_nm_grain_W_per_m_K": {"a": 1.0, "b": 1.6, "c": 0.9}, "frequency_below_which_heat_is_carried_in_100_nm_grains_cm-1": {"50%": 57, "90%": 365}, "percent_of_heat_by_the_lowest_three_branches_in_100_nm_grains": 37, "lattice_thermal_diffusivity_mm2_per_s": 0.63, "isochoric_heat_capacity_MJ_per_m3_K": 2.13, "heat_carriers": {"median_free_path_nm": 7.3, "median_speed_km_per_s": 2.0, "median_lifetime_ps": 3.5, "percent_of_heat_capacity_that_carries_half_the_heat": 0.93}, "frequency_below_which_heat_is_carried_cm-1": {"50%": 43, "90%": 364}, "percent_of_heat_by_frequency_cm-1": {"0 to 50": 55, "50 to 100": 16, "100 to 150": 6, "150 to 200": 3, "200 to 250": 4, "250 to 300": 3, "300 to 350": 2, "350 to 400": 7, "over 400": 5}, "percent_of_heat_by_branch": {"1": 18, "2": 18, "3": 9, "4": 10, "5": 2, "6": 1, "7 to 108": 43}, "modes_that_carry_the_most_heat": [{"branch": 3, "at": "q = (0, 1/5, 0)", "equivalent_wavevectors": 2, "frequency_cm-1": 33, "speed_km_per_s": 4.8, "lifetime_ps": 13, "percent_of_heat": 3.9}, {"branch": 4, "at": "q = (1/7, 0, 0)", "equivalent_wavevectors": 2, "frequency_cm-1": 37, "speed_km_per_s": 4.6, "lifetime_ps": 9.8, "percent_of_heat": 3.4}, {"branch": 3, "at": "q = (0, 0, 1/5)", "equivalent_wavevectors": 2, "frequency_cm-1": 29, "speed_km_per_s": 4.3, "lifetime_ps": 13, "percent_of_heat": 3.2}, {"branch": 4, "at": "q = (0, 1/5, 1/5)", "equivalent_wavevectors": 4, "frequency_cm-1": 37, "speed_km_per_s": 3.7, "lifetime_ps": 7.9, "percent_of_heat": 2.6}, {"branch": 1, "at": "q = (0, 1/5, 0)", "equivalent_wavevectors": 2, "frequency_cm-1": 13, "speed_km_per_s": 2.1, "lifetime_ps": 46, "percent_of_heat": 2.5}, {"branch": 2, "at": "q = (0, 1/5, 0)", "equivalent_wavevectors": 2, "frequency_cm-1": 14, "speed_km_per_s": 2.3, "lifetime_ps": 37, "percent_of_heat": 2.4}, {"branch": 2, "at": "q = (0, 0, 1/5)", "equivalent_wavevectors": 2, "frequency_cm-1": 14, "speed_km_per_s": 2.0, "lifetime_ps": 41, "percent_of_heat": 2.2}, {"branch": 1, "at": "q = (1/7, 1/5, 1/5)", "equivalent_wavevectors": 8, "frequency_cm-1": 27, "speed_km_per_s": 2.1, "lifetime_ps": 10, "percent_of_heat": 2.0}], "heat_capacity_weighted_anharmonic_linewidth_percent_of_frequency": 5.0, "cubic_forces_at_classical_thermal_displacements_percent_of_harmonic": 24, "four_phonon_percent_of_heat_carrying_phonons_scattering": 10, "tunnelling_percent_of_conductivity": 31}, "ground_state": {"method": "r²SCAN", "program": "dft", "energy_above_hull_meV_per_atom": 0, "magnetic_order": "none"}, "notes_on_the_results": {"notes": ["The conductivity would be 8% higher without four-phonon scattering, and unchanged in the relaxation-time approximation.", "Our own correction for the longest sound waves, which phono3py's mesh samples poorly, gives 10% of the conductivity.", "The grains' walls are taken to scatter every phonon. The conductivity in grains includes 0.41 W/(m K) of tunnelling, which was calculated again with the walls' scattering added to the modes' widths. The values by axis within one grain include tunnelling.", "Tunnelling isn't calculated again for the mean values without four-phonon scattering and with one isotope of each element, but is held at 0.41 W/(m K).", "By the fitted force constants, the lowest optical mode at Γ is 31 cm⁻¹, with 93% of its kinetic energy on Ba (50% on Ba1 and 42% on Ba2); and the lowest mode of the waves that double the cell, at q = (0, 0, 1/2), is 30 cm⁻¹, with 82% of its kinetic energy on Ba (43% on Ba2 and 39% on Ba1). Under 40 cm⁻¹ the fit can be off by tens of cm⁻¹, and can hide a weak instability. A mode can be low because its atoms are heavy, so these shares needn't show which atom is held most loosely.", "At 600 K its phonons are strongly damped. Heat then also shifts their frequencies, which is left out, and can change the value by a third or more.", "A separate calculation of its harmonic spectrum, by frozen waves, found no imaginary mode at its own wavevectors."]}, "run_times": {"this_property": ["Drawing of randomly displaced supercells: 2 s on 4 vCPUs (AMD EPYC).", "r²SCAN single point, 44 runs: from 19 s (108 atoms, 4 k-points) to 2.5 min (180 atoms, 9 k-points) on 16 vCPUs (AMD EPYC), summing to 32 min.", "r²SCAN DFPT permittivity and Born charges with their ground state (36 atoms, 24 k-points, further k-points of its own for the field's response): 52 s on 16 vCPUs (AMD EPYC).", "phono3py and FourPhonon, phonon Boltzmann transport with three-phonon scattering and randomly sampled four-phonon processes, after a fit of force constants to given forces (36 atoms, 175 three-phonon q-points): 6.2 min on 16 vCPUs (AMD EPYC).", "Together these used 10 vCPU-hours."]}}